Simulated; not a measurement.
{"formula": "InAs", "space_group": "F-43m", "property": "surface energy and band edges", "of": {"face": "(1 0 0)", "termination": "half a plane of In, with As at 1.52 Å beneath it as cut"}, "method": {"name": "r²SCAN+rVV10 on a slab, with HSE06 for the band edges that are marked so", "program": "dft", "known_error": "In our tests on ten faces, ionisation energies were on average 0.4 eV off in HSE06 and 0.8 in r²SCAN, and up to 1.1 and 1.7 too low (MgO), and seven faces' affinities 0.3 and 0.4 eV off on average, and up to 0.9 and 1.2; the surface energy is untested."}, "notes": ["The cut leaves half of one plane on each side, and a face that ends in a whole plane can have very different values. The measurements needn't be of this ending.", "The cut breaks 10.8 In–As (2.63 Å) bonds per nm², for the two new faces together.", "The slab is bare and stoichiometric. A learned potential (PET-OMat) chose its cut and starting positions, from which r²SCAN+rVV10 relaxed it, with its middle held. A reconstruction may have been missed."], "caution": "Some of these results are doubtful; see the notes after them.", "structure": {"cell": {"a": 6.083}, "sites": [["In", "4a", 0, 0, 0], ["As", "4c", 0.25, 0.25, 0.25]], "relaxed_in": "r²SCAN+rVV10", "starting_structure": "a measured one from the Crystallography Open Database", "slab": {"atoms": 28, "thickness_A": 21.3, "surface_cell": {"a": 6.08, "b": 6.08, "gamma": 90.0}}}, "values": {"surface_energy_J_per_m2": 0.86, "ionisation_energy_eV": 4.76, "electron_affinity_eV": 4.63, "ionisation_energy_hse06_eV": 4.87, "electron_affinity_hse06_eV": 4.44, "gap_at_face_eV": 0.13, "tensile_surface_stress_averaged_over_directions_N_per_m": 0.4, "outer_atoms_move_out_from_slab_middle_A": {"In": -1.21}}, "measured": ["The measured ionisation energy is 5.42 eV, on the (110) face (quoted by Cipriano et al., Nanoscale, 2020).", "The measured electron affinity is 4.9 eV (quoted by Smołka et al., Materials, 2022).", "A measured value depends on the face, and on how clean and flat the surface was.", "Measured on InAs (cubic, F-43m): electron affinity 4.9 eV.", "Measured on InAs (zincblende, F-43m): electron affinity 4.9 eV (298 K).", "Measured on InAs (F-43m): electron affinity 4.9 eV.", "Measured on InAs (F-43m): ionisation energy 5.31 eV (photothreshold).", "Measured on InAs (F-43m): ionisation energy 5.3 eV (photoemission threshold).", "Measured on InAs (F-43m): surface energy 0.43 J/m² (single crystal, (110) face, indentation)."], "ground_state": {"method": "r²SCAN+rVV10", "program": "dft", "energy_above_hull_meV_per_atom": 0, "magnetic_order": "none"}, "notes_on_the_results": {"notes": ["Relaxing moves In atoms by up to 1.2 Å, so the values are of a face that has rearranged, and may no longer end as it was cut.", "The remaining notes are on the crystal's structure and ground state.", "In r²SCAN+rVV10, a gap as narrow as this crystal's is often half the real one, or less."]}, "run_times": {"this_property": ["The learned potential PET-OMat, first guess at the structure, which DFT may not use (2 atoms): 12 s on 4 vCPUs (AMD EPYC).", "The learned potential PET-OMat, screening and relaxations of candidate slabs, 4 runs (at most 128 atoms): from 22 s (1 face) to 79 s (7 faces) on 16 vCPUs, summing to 2.7 min.", "r²SCAN+rVV10 relaxation in a fixed cell, 4 runs (cell with vacuum): from 63 s (14 atoms, 24 k-points, 4 steps) to 3.4 min (20 atoms, 24 k-points, 5 steps) on 16 vCPUs, summing to 7.7 min.", "r²SCAN+rVV10 single point, 11 runs: from 4 s (2 atoms, 490 k-points) to 59 s (4 atoms, 1,976 k-points) on 4 vCPUs (AMD EPYC), summing to 3.9 min.", "r²SCAN+rVV10 single point, 9 runs: from 14 s (12 atoms, 169 k-points, cell with vacuum) to 20 min (48 atoms, 56 k-points, cell with vacuum) on 16 vCPUs, summing to 29 min.", "r²SCAN+rVV10 single point with band energies, 2 runs (cell with vacuum): 54 s (20 atoms, 35 k-points, bands at 26 k-points) and 1.9 min (28 atoms, 25 k-points, bands at 16 k-points) on 16 vCPUs.", "r²SCAN+rVV10 single point with band energies (2 atoms, 7×7×7 k-mesh, bands at 1 k-point): 2 s on 4 vCPUs (AMD EPYC).", "HSE06 single point with band energies, 2 runs (2 atoms, 7×7×7 k-mesh): 31 s (bands at 1 k-point) and 31 s (bands at 2 k-points) on 16 vCPUs (Intel Xeon).", "HSE06 single point, 2 runs (cell with vacuum): 1.8 min (14 atoms, 12 k-points) and 2.5 min (20 atoms, 9 k-points) on 16 vCPUs (AMD EPYC).", "Together these used 13 vCPU-hours.", "These runs were for 5 cuts of its faces together."]}}